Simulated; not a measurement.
{"formula": "Sr3(PO4)2", "space_group": "R-3m", "property": "the thermal expansion, the Grüneisen parameter, and the volume and bulk modulus when warm", "method": {"name": "quasi-harmonic phonons, starting from the crystal as relaxed in r²SCAN", "program": "The DFT code; the learned potential PET-OMAD; the learned potential PET-MAD; the learned potential PET-OMat", "settings": {"functional": "PBEsol", "axes": false}, "run_in": "PBEsol", "by_quantity": ["bulk modulus: PBEsol, Reuss's bound at 300 K, on the crystal relaxed again in that", "Grüneisen parameter: PBEsol, quasi-harmonic to first order, at 300 K, on the crystal relaxed again in that", "heat capacity: PBEsol, quasi-harmonic to first order, at constant pressure, with the electrons' part, if any, at 300 K, on the crystal relaxed again in that", "linear thermal expansion: PBEsol, quasi-harmonic to first order, at 300 K, on the crystal relaxed again in that; a mean over directions", "mean linear thermal expansion: PBEsol, quasi-harmonic to first order, on the crystal relaxed again in that; a mean over directions"], "in_general": "Phonons at a few wavevectors are calculated with the crystal pulled and pushed, after relaxing it in the chosen functional. Grüneisen's relation gives the expansion, at the volume of 0 K. Further anharmonicity and magnetic disorder are left out. For 50 simple crystals at 300 K, PBEsol and r²SCAN were typically 5–10% off measurement, and one time in ten a quarter off (Adachi, 2009; Corruccini and Gniewek, 1961; others). The DFT code gives the forces and stresses. Our own scripts take the compliance and the phonons by finite differences, and sum over the modes. Learned potentials, on structures that they relaxed, usually guide the choice of wavevectors and swelling.", "caveats": ["Learned potentials only chose its wavevectors and screened its stability.", "Here the full approximation takes each frequency as a straight line in the strain. In our test on seven cubic crystals, a fifth to a third of its rise over the first-order value came from that simplification.", "This first-order formula was chosen here over the full quasi-harmonic one because it matched measured expansions better, and this crystal may have been among those compared."]}, "caution": "Some of these results are doubtful; see the notes after them.", "values": {"mean_linear_thermal_expansion_at_300_K_by_PBEsol_in_10⁻⁶/K": 16.5, "mean_linear_thermal_expansion_from_300_to_1000_K_by_PBEsol_in_10⁻⁶/K": 17.8, "mean_Grüneisen_parameter_at_300_K_by_PBEsol": 1.92, "thermal_pressure_coefficient_at_300_K_by_PBEsol_in_MPa/K": 4.48, "Reuss_bulk_modulus_at_300_K_by_PBEsol_in_GPa": "85.5 (and 94.2 at 0 K without vibrations)", "heat_capacity_at_constant_pressure_at_300_K_by_PBEsol_in_J/(K·mol_of_atoms)": 18.4, "volume_at_300_K_with_vibrations_by_PBEsol_in_Å³_per_atom": "12.86 (and 12.61 without them)", "mean_linear_thermal_expansion_at_300_K_in_the_full_quasi-harmonic_approximation_by_PBEsol_in_10⁻⁶/K": null, "share_of_the_positive_part_of_the_expansion_at_300_K_that_modes_with_a_negative_Grüneisen_parameter_cancel_by_PBEsol_in_%": 0}, "structure": {"cell": {"a": 5.391, "c": 19.821}, "sites": [["Sr", "3a", 0, 0, 0], ["Sr", "6c", 0, 0, 0.2066], ["P", "6c", 0, 0, 0.4067], ["O", "6c", 0, 0, 0.3294], ["O", "18h", 0.156, 0.844, 0.5668]], "relaxed_in": "r²SCAN", "starting_structure": "a measured one from the Crystallography Open Database"}, "notes_on_the_results": {"notes": ["Thermal expansion, quasi-harmonic to first order, in the DFT code with PBEsol, after relaxing the crystal again in that method, to 12.61 Å³ per atom. The phonons are frozen waves at one special wavevector, in a supercell of 26 atoms, with the crystal pulled and pushed by up to 0.8%. The wavevectors were chosen by the learned potentials PET-OMAD and PET-MAD, which give 15.4 and 14.5 × 10⁻⁶/K for the mean coefficient, on structures that the potentials relaxed and DFT didn't. In our tests such a set typically missed a denser one's mean coefficient by 1%, and one time in ten by 4%.", "At 300 K the mean linear coefficient is 16.5 × 10⁻⁶/K. The mean coefficient is 11.6 at 100 K, 15.3 at 200 K, 17.2 at 400 K, 17.6 at 500 K, 18.0 at 700 K and 18.3 at 1000 K, and averages 17.8 from 300 to 1000 K. By 1300 K its mean length has changed by over 1.7%, beyond which this first-order theory isn't trusted. At face value, and if the crystal stays solid, it gives 18.4 at 1300 K. The modes and the stiffness are kept as at 0 K, so a real crystal's coefficient usually rises further when hot.", "At 300 K the coefficient is the mean Grüneisen parameter, 1.92, times the heat capacity, 2.33 J/(K cm³), over three times the bulk modulus, 90.4 GPa by Reuss's bound, all at the volume that zero-point motion gives at 0 K. The first two multiply to the thermal pressure coefficient, by which the pressure rises at fixed volume: 4.48 MPa/K. The full quasi-harmonic approximation, which lets the crystal soften as it swells, gives 19.0 × 10⁻⁶/K, which differs by over 15%, and so isn't counted as a result. In our test on alkali halides it was, in PBEsol, 30 to 60% above measurement, and in r²SCAN 10 to 25%, while the first-order value was within 10% in both. Here the full approximation takes each frequency as a straight line in the strain. In our test on seven cubic crystals, a fifth to a third of its rise over the first-order value came from that simplification.", "The lowest third of the modes, at 120 cm⁻¹ on average and with 60% of their kinetic energy on Sr, have a Grüneisen parameter of 2.98, and add 11.6 × 10⁻⁶/K to the mean coefficient. For the middle third (301 cm⁻¹, 81% on O) those are 1.33 and 4.4, and for the highest (820 cm⁻¹, 71% on O) 0.37 and 0.5. In our test, a finer set of wavevectors typically moved such a parameter by under 0.1, but by up to 0.4, and a frequency by up to 6%. No mode at these wavevectors has a negative Grüneisen parameter.", "Zero-point motion changes the static crystal's volume by +0.85%, and warming to 300 K by a further +1.07%, which makes 12.86 Å³ per atom. That takes the bulk modulus from the static crystal's 94.2 GPa to 85.5. The heat capacity at 300 K is 17.9 J/(K·mol of atoms) at constant volume, and 18.4 at constant pressure.", "The calculated modes' frequencies follow, in cm⁻¹ at the volume of 0 K, with each one's Grüneisen parameter under an even pressure in brackets. At q = (0, 1/2, 1): 54 (3.51), 68 (6.78), 83 (3.80), 89 (3.99), 105 (2.22), 108 (2.59), 120 (2.09), 140 (1.60), 151 (1.76), 155 (2.79), 158 (2.73), 162 (2.96), 170 (1.78), 183 (1.10), 197 (2.16), 207 (1.73), 216 (1.87), 2 × 225 (1.72), 238 (1.94), 262 (1.58), 382 (0.47), 416 (0.58), 417 (0.53), 422 (0.65), 522 (0.22), 531 (0.24), 540 (0.25), 550 (0.33), 551 (0.33), 575 (0.36), 911 (0.51), 912 (0.49), 970 (0.54), 979 (0.52), 1008 (0.44), 1022 (0.53), 1048 (0.36), 1064 (0.46). Here q is in the reciprocal axes of the conventional cell.", "In DFT the crystal is stable at the wavevectors that were calculated, near the volume that zero-point motion gives it, and hasn't been tested elsewhere. It is stable throughout the zone in the learned potentials PET-OMAD and PET-MAD, on structures that the potentials relaxed and DFT didn't. Left out are defects, melting and other changes of phase, and any anharmonicity beyond the modes' shift with strain."], "on_the_method": {"caveats": ["The wavevectors were chosen by the learned potentials PET-OMAD and PET-MAD, which give 15.4 and 14.5 × 10⁻⁶/K for the mean coefficient, on structures that the potentials relaxed and DFT didn't. In our tests such a set typically missed a denser one's mean coefficient by 1%, and one time in ten by 4%.", "The full quasi-harmonic approximation, which lets the crystal soften as it swells and here, as a simplification, takes each frequency as a straight line in the strain, gives 19.0 × 10⁻⁶/K, which differs by over 15%, and so isn't counted as a result. In our test on alkali halides it was, in PBEsol, 30 to 60% above measurement, and in r²SCAN 10 to 25%, while the first-order value was within 10% in both.", "For the middle third (301 cm⁻¹, 81% on O) those are 1.33 and 4.4, and for the highest (820 cm⁻¹, 71% on O) 0.37 and 0.5. In our test, a finer set of wavevectors typically moved such a parameter by under 0.1, but by up to 0.4, and a frequency by up to 6%."]}}, "run_times": {"this_calculation": ["PBEsol single point, 46 runs: from 4 s (13 atoms, 108 k-points) to 29 s (26 atoms, 36 k-points) on 4 vCPUs (AMD EPYC), summing to 12 min.", "PBEsol relaxation (13 atoms, 108 k-points, 6 steps): 8 s on 4 vCPUs (AMD EPYC).", "The learned potential PET-OMAD, relaxation, and quasi-harmonic phonons in supercells (13-atom unit cell): 74 s on 4 vCPUs (AMD EPYC).", "The learned potential PET-MAD, relaxation, and quasi-harmonic phonons in supercells (13-atom unit cell): 1.9 min on 4 vCPUs (AMD EPYC).", "The learned potential PET-OMat, relaxation, and quasi-harmonic phonons in supercells (13-atom unit cell): 77 s on 4 vCPUs (AMD EPYC).", "Together these used 65 vCPU-minutes."]}}